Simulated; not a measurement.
{"material": "amorphous Hf₀.₆P₀.₄O₂.₂ on GaN", "family": "amorphous insulators on GaN and silicon carbide", "design": {"channel": "GaN", "host": "Hf", "guest": "P", "share": 0.4, "nitrogen": 0}, "what": "one cell of amorphous Hf₀.₆P₀.₄O₂.₂", "formula": "Hf18O66P12", "method": "Quenched from the melt with the learned potential PET-MAD, which also gave the vibrations, and relaxed with its cell in r²SCAN (our DFT code). The gap with vibrations is from one snapshot, so its difference from the gap at rest is noisy. A gap is at Γ. It passes over one filled level for every 20 anions, and up to as many empty ones that are spread over fewer than ten atoms. The optical permittivity is from r²SCAN in VASP.", "check_against_measurements": {"summary": "Barriers for holes were compared with 18 photoemission values from three groups, mostly of simple oxides on GaN. A change of insulator within one group's values was 0.63 eV off, against 1.03 eV for predicting no change, but among the metal oxides alone it was hardly better than predicting no change. Barriers for electrons failed the same check (1.6 eV off, no better than no change), and oxynitrides, the interface's own dipole and the other properties are unchecked.", "properties": {"barrier for holes": {"bar": "missed, with an error in a change of 0.63 eV, where 0.5 was allowed and predicting no change gives 1.03", "least_change_taken_as_resolved": "0.65 eV"}}, "failed": {"barrier for electrons": "an error in a change of 1.63 eV, against a bar of 0.50 and 1.60 for predicting no change"}}, "known_limit": "Against 12 measured cases on GaN and SiC, ten of this method's conduction edges were within about 0.8 eV, as often high as low. MgO's was about 3 eV too low, and that of an oxide of Al and Ti 1.5 eV too high. So a change in the barrier for electrons between insulators was no better than predicting none.", "caveats": ["By our own rule, a cell is partly crystallised if its cations' strongest Bragg peak is over half a perfect crystal's. Glassy ones have 0.15 to 0.4 of it, and some lie between.", "The hybrid's gaps of these glasses can miss those of real films by about 2 eV either way. Silica's is 9.9 eV against a measured 8.9 (Afanas'ev and Stesmans, 2000), and MgO's barriers on GaN are 2.3 eV for holes and 0.1 for electrons, against a measured 1.2 and 2.8 (Supardan and colleagues, 2019)."], "quench_ps": 14.1, "partly_crystallised": false, "density_g_cm3": 4.957, "optical_permittivity_zz": 2.768, "gap_ev": {"r2scan": 5.248, "hse06": 6.397, "dielectric_dependent_pbe0": 8.279, "dielectric_dependent_pbe0_with_vibrations": 7.85}, "cations": {"Hf": {"anions_around": 5.667, "median_bond_angstrom": 2.066}, "P": {"anions_around": 4.0, "median_bond_angstrom": 1.537}}, "largest_force_left_ev_angstrom": 0.02, "structure_from_learned_potential": {"lattice_angstrom": [[11.557, 0.0, 0.0], [0.0, 11.557, 0.0], [0.0, 0.0, 11.557]], "sites_fractional": [["O", 0.2481, 0.3938, 0.5059], ["Hf", 0.8508, 0.2409, 0.1084], ["O", 0.0663, 0.4563, 0.3603], ["O", 0.7186, 0.1426, 0.1312], ["Hf", 0.5875, 0.0436, 0.1799], ["O", 0.2063, 0.8223, 0.6446], ["O", 0.3688, 0.5516, 0.1336], ["P", 0.5246, 0.2937, 0.2711], ["O", 0.7523, 0.3933, 0.0584], ["O", 0.5845, 0.5249, 0.0214], ["O", 0.4273, 0.2853, 0.3622], ["O", 0.2856, 0.5825, 0.33], ["O", 0.8412, 0.0439, 0.3955], ["O", 0.7423, 0.5224, 0.8794], ["Hf", 0.411, 0.3222, 0.5311], ["Hf", 0.2099, 0.6226, 0.1653], ["O", 0.1202, 0.9047, 0.2821], ["O", 0.4823, 0.1246, 0.8471], ["P", 0.694, 0.9085, 0.9908], ["O", 0.3423, 0.2316, 0.6969], ["O", 0.0189, 0.3104, 0.546], ["O", 0.075, 0.1074, 0.4204], ["P", 0.4233, 0.7941, 0.1516], ["Hf", 0.4581, 0.3058, 0.827], ["Hf", 0.0819, 0.9329, 0.732], ["O", 0.489, 0.7208, 0.2452], ["O", 0.8808, 0.3867, 0.6893], ["O", 0.3735, 0.4173, 0.9134], ["O", 0.7041, 0.9062, 0.1203], ["O", 0.8273, 0.6893, 0.7355], ["O", 0.7849, 0.973, 0.9248], ["O", 0.6117, 0.3492, 0.8958], ["P", 0.7081, 0.6366, 0.5009], ["Hf", 0.858, 0.1127, 0.8361], ["O", 0.0497, 0.5869, 0.8211], ["P", 0.6756, 0.4426, 0.9673], ["O", 0.4718, 0.4056, 0.6831], ["O", 0.7408, 0.7647, 0.4885], ["P", 0.4772, 0.9909, 0.8781], ["O", 0.1916, 0.0668, 0.6808], ["O", 0.1235, 0.7308, 0.427], ["O", 0.095, 0.7969, 0.8527], ["O", 0.8124, 0.5638, 0.5323], ["O", 0.4997, 0.2038, 0.1779], ["P", 0.2889, 0.7285, 0.6715], ["O", 0.4032, 0.0324, 0.6338], ["O", 0.1224, 0.469, 0.1495], ["O", 0.6308, 0.6359, 0.6194], ["P", 0.0656, 0.7916, 0.3259], ["Hf", 0.1683, 0.5551, 0.4659], ["P", 0.1365, 0.6736, 0.8668], ["O", 0.293, 0.7779, 0.1702], ["O", 0.4172, 0.7523, 0.6692], ["O", 0.4532, 0.7436, 0.0307], ["O", 0.0012, 0.0189, 0.8438], ["Hf", 0.4608, 0.5611, 0.3058], ["P", 0.9059, 0.2814, 0.6105], ["O", 0.6789, 0.7882, 0.9362], ["Hf", 0.6939, 0.1486, 0.4413], ["O", 0.0512, 0.5759, 0.5847], ["Hf", 0.8366, 0.9057, 0.5041], ["Hf", 0.1428, 0.2591, 0.4405], ["O", 0.0602, 0.7032, 0.2265], ["O", 0.9431, 0.842, 0.3637], ["P", 0.3037, 0.1157, 0.6349], ["Hf", 0.4686, 0.5756, 0.6368], ["O", 0.3618, 0.9495, 0.9076], ["Hf", 0.6801, 0.6698, 0.8117], ["Hf", 0.5849, 0.0677, 0.6731], ["Hf", 0.9916, 0.0271, 0.3023], ["O", 0.4563, 0.4923, 0.4799], ["O", 0.5567, 0.2003, 0.554], ["O", 0.8886, 0.2306, 0.9465], ["O", 0.5258, 0.4193, 0.229], ["Hf", 0.9233, 0.5559, 0.6844], ["O", 0.9429, 0.361, 0.2087], ["O", 0.6429, 0.2749, 0.3306], ["P", 0.0655, 0.3931, 0.2402], ["O", 0.8091, 0.2602, 0.5239], ["O", 0.259, 0.6694, 0.7942], ["O", 0.9561, 0.9092, 0.6208], ["O", 0.6066, 0.0396, 0.3431], ["Hf", 0.4278, 0.5743, 0.9731], ["O", 0.1879, 0.6407, 0.9844], ["O", 0.9285, 0.1751, 0.6845], ["O", 0.5482, 0.9308, 0.7818], ["O", 0.5723, 0.9817, 0.9824], ["O", 0.6317, 0.5999, 0.4021], ["O", 0.1414, 0.2858, 0.2675], ["O", 0.9605, 0.1218, 0.1713], ["O", 0.2883, 0.6174, 0.5923], ["O", 0.702, 0.1409, 0.7643], ["O", 0.7009, 0.0039, 0.5641], ["O", 0.4568, 0.9196, 0.1675], ["O", 0.5137, 0.603, 0.8104], ["O", 0.2868, 0.1701, 0.5109]]}, "structure_after_r2scan": {"lattice_angstrom": [[11.478, 0.136, -0.396], [0.136, 11.515, -0.106], [-0.396, -0.106, 11.777]], "sites_fractional": [["O", 0.2486, 0.3982, 0.5078], ["Hf", 0.8408, 0.2391, 0.1103], ["O", 0.0661, 0.4529, 0.3619], ["O", 0.7054, 0.1467, 0.1276], ["Hf", 0.5836, 0.0425, 0.1746], ["O", 0.2099, 0.8225, 0.6553], ["O", 0.3645, 0.5538, 0.1254], ["P", 0.5138, 0.2899, 0.2738], ["O", 0.7441, 0.395, 0.0774], ["O", 0.5746, 0.5262, 0.0283], ["O", 0.4197, 0.2847, 0.3606], ["O", 0.2839, 0.5814, 0.3235], ["O", 0.8405, 0.0393, 0.4015], ["O", 0.7437, 0.5256, 0.9076], ["Hf", 0.4128, 0.3208, 0.5275], ["Hf", 0.207, 0.6219, 0.16], ["O", 0.1191, 0.9076, 0.2887], ["O", 0.4832, 0.1275, 0.8456], ["P", 0.6968, 0.911, 0.99], ["O", 0.3439, 0.2349, 0.6898], ["O", 0.0213, 0.3103, 0.5587], ["O", 0.0663, 0.1183, 0.4209], ["P", 0.4161, 0.7951, 0.1486], ["Hf", 0.461, 0.308, 0.8227], ["Hf", 0.0914, 0.9411, 0.7358], ["O", 0.4833, 0.7213, 0.2433], ["O", 0.8835, 0.3908, 0.6908], ["O", 0.3718, 0.421, 0.8999], ["O", 0.7095, 0.9083, 0.1179], ["O", 0.8322, 0.67, 0.7417], ["O", 0.7827, 0.9799, 0.9298], ["O", 0.6137, 0.3529, 0.9017], ["P", 0.703, 0.6348, 0.5025], ["Hf", 0.8596, 0.1117, 0.8395], ["O", 0.0704, 0.5859, 0.798], ["P", 0.6707, 0.4469, 0.9813], ["O", 0.4817, 0.4008, 0.6801], ["O", 0.7421, 0.7603, 0.4935], ["P", 0.478, 0.9933, 0.8655], ["O", 0.1915, 0.0732, 0.6727], ["O", 0.1465, 0.7406, 0.4313], ["O", 0.1001, 0.7977, 0.8481], ["O", 0.8073, 0.5549, 0.5281], ["O", 0.4866, 0.1992, 0.1809], ["P", 0.2974, 0.7293, 0.6814], ["O", 0.4017, 0.0328, 0.627], ["O", 0.1147, 0.4706, 0.1545], ["O", 0.6309, 0.635, 0.6159], ["P", 0.0742, 0.7938, 0.3324], ["Hf", 0.1737, 0.5612, 0.4635], ["P", 0.1466, 0.6749, 0.8595], ["O", 0.285, 0.7804, 0.1626], ["O", 0.4248, 0.7514, 0.6749], ["O", 0.4442, 0.7456, 0.0299], ["O", 0.0072, 0.018, 0.8475], ["Hf", 0.4591, 0.5621, 0.3053], ["P", 0.9101, 0.2807, 0.618], ["O", 0.6871, 0.7895, 0.9343], ["Hf", 0.6933, 0.1441, 0.4432], ["O", 0.0469, 0.5843, 0.5621], ["Hf", 0.8409, 0.9002, 0.5025], ["Hf", 0.1342, 0.2696, 0.4408], ["O", 0.0645, 0.7021, 0.2361], ["O", 0.9503, 0.8376, 0.3713], ["P", 0.3018, 0.1193, 0.628], ["Hf", 0.4738, 0.5707, 0.6384], ["O", 0.3609, 0.9505, 0.8796], ["Hf", 0.6884, 0.6624, 0.8185], ["Hf", 0.5875, 0.0611, 0.6634], ["Hf", 0.9849, 0.0261, 0.3085], ["O", 0.4556, 0.4919, 0.4809], ["O", 0.5555, 0.1935, 0.548], ["O", 0.8805, 0.2287, 0.9539], ["O", 0.5134, 0.4148, 0.2314], ["Hf", 0.9329, 0.5538, 0.669], ["O", 0.9396, 0.3611, 0.207], ["O", 0.6352, 0.2709, 0.3363], ["P", 0.0637, 0.3927, 0.24], ["O", 0.8111, 0.2553, 0.5289], ["O", 0.2764, 0.6754, 0.8052], ["O", 0.9611, 0.9098, 0.6242], ["O", 0.6131, 0.0349, 0.3347], ["Hf", 0.4174, 0.5787, 0.9682], ["O", 0.1901, 0.6362, 0.9785], ["O", 0.9328, 0.1793, 0.6975], ["O", 0.5538, 0.934, 0.7766], ["O", 0.568, 0.9766, 0.978], ["O", 0.6224, 0.6022, 0.4011], ["O", 0.142, 0.2849, 0.2683], ["O", 0.9494, 0.1175, 0.1792], ["O", 0.2881, 0.615, 0.6051], ["O", 0.702, 0.14, 0.7584], ["O", 0.704, 0.998, 0.5615], ["O", 0.4512, 0.9206, 0.163], ["O", 0.5237, 0.5975, 0.811], ["O", 0.2808, 0.1727, 0.5058]]}, "run_times": ["r²SCAN and HSE06 on the channel's crystal in our DFT code (4 atoms): 11 s on 16 vCPUs (Intel Xeon).", "melt, quench and vibrations of the glass with PET-MAD, 6 runs (96 atoms): 1,953 to 2,842 s each on 4 vCPUs (AMD EPYC).", "r²SCAN relaxation of the glass in our DFT code, 6 runs (96 atoms): 174 to 412 s each on 16 vCPUs (AMD EPYC, Intel Xeon).", "levels of the glass in our DFT code, once with HSE06 and twice with dielectric-dependent PBE0, 6 runs (96 atoms): 383 to 641 s each on 16 vCPUs (AMD EPYC, Intel Xeon).", "melt and quench of the insulator on the channel with PET-MAD, 10 runs (289 atoms): 849 to 1,989 s each on 16 vCPUs (AMD EPYC, Intel Xeon).", "r²SCAN relaxation of the stack in our DFT code, 10 runs (379 atoms): 580 to 1,267 s each on 16 vCPUs (Intel Xeon)."]}